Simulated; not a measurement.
{"formula": "ScHfTi", "space_group": "P-6m2", "property": "Bader charges", "method": {"name": "r²SCAN, with Bader's analysis of the density", "program": "our DFT code", "known_error": "In our tests on over 100 crystals, our DFT code's and VASP's mean charges of an element differed by 0.01 e in the median, and by about 0.3 e at most, in perchlorates, where our DFT code's match a calculation with all the electrons."}, "notes": ["A Bader charge is not an oxidation state: in a salt it's usually smaller, and in an alloy it also counts how the atoms share the space.", "Our own script averages the atoms' charges, and gives any maximum of the density on a bond between two like atoms of a non-metal or metalloid to those atoms.", "Electrons between the atoms, as in an electride, count as an atom's unless the density has a maximum there.", "The values leave out spin–orbit coupling.", "The remaining notes are on the crystal's structure and ground state.", "r²SCAN can give a metal moments that are too large, or that the real one lacks, and can choose the wrong order."], "structure": {"cell": {"a": 4.854, "c": 3.07}, "sites": [["Sc", "1a", 0, 0, 0], ["Hf", "1d", "1/3", "2/3", 0.5], ["Ti", "1e", "2/3", "1/3", 0]], "relaxed_in": "r²SCAN", "starting_structure": "a calculated one from the Alexandria database"}, "values": {"mean_charges_e": {"Sc": 1.01, "Hf": -0.47, "Ti": -0.54}, "mean_basin_volumes_Å3": {"Sc": 13.8, "Hf": 26.5, "Ti": 22.4}}, "ground_state": {"method": "r²SCAN", "program": "our DFT code", "energy_above_hull_meV_per_atom": 68, "magnetic_order": "ferromagnetic"}, "run_times": {"this_property": ["Our DFT code, r²SCAN single point with Bader charges (3 atoms, 4,704 k-points, spin-polarised): 2.3 min on 4 vCPUs (Intel Xeon)."]}}